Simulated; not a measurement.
{"formula": "Y3CoGe7", "space_group": "Amm2", "property": "orbital make-up of the electronic states", "method": {"name": "r²SCAN, with Löwdin's projections of the states", "program": "our DFT code", "known_error": "In our tests on 61 crystals, our DFT code and VASP agreed within 0.05 eV on a centre and 1 point on a share nine times in ten, but another choice of orbitals often changes a share by 10 to 60% of itself, and typically moves a centre by 0.1 eV, or by 0.3 for an early metal's d and 0.7 for a metal's p."}, "notes": ["Our DFT code projects the states on free atoms' orbitals, made orthogonal by Löwdin's method, and our own script averages over energy, so counts and shares are approximate.", "A shell's centre is the mean energy of the middle 80% of its filled states, over all its element's atoms, and its marks are the means around their 10% and 90% points. Its count includes its share of the bonds, so a formally empty shell has one too.", "Energies are from the Fermi level, and states are counted down to −12 eV, or −17 for Y 4d, Ge 4s and Ge 4p. A shell may have gaps between its marks, so its centre is a mean and needn't be a level. Weight in a distant band can pull a mark far out, and the centre too.", "Densities of states are of both spins, and are converged to about 5%, except beside narrow peaks and in dips. Those at the Fermi level are averaged over about 0.1 eV, so beside a steep edge they take in its tail.", "The rest of the states lies in shells that aren't named, such as most elements' outer s, or in no orbital, as between the atoms. Most metals' empty p shells aren't projected on, so their neighbours' counts and shares take in part of that weight.", "The d shell of Y is wide enough to take in part of the neighbours' states, so its weight in the filled states and at the Fermi level can be too high.", "The remaining notes are on the crystal's structure and ground state.", "r²SCAN puts the magnetic metals Cr, Fe and Co too low in energy beside many of their compounds, so one that has been made can seem unstable, most of all where that element is among its competing phases."], "structure": {"cell": {"a": 4.142, "b": 4.063, "c": 25.279}, "sites": [["Y", "2a", 0, 0, 0], ["Y", "2a", 0, 0, 0.369], ["Y", "2b", 0.5, 0, 0.6858], ["Co", "2b", 0.5, 0, 0.8127], ["Ge", "2a", 0, 0, 0.1806], ["Ge", "2a", 0, 0, 0.5926], ["Ge", "2a", 0, 0, 0.7737], ["Ge", "2b", 0.5, 0, 0.0911], ["Ge", "2b", 0.5, 0, 0.2736], ["Ge", "2b", 0.5, 0, 0.4667], ["Ge", "2b", 0.5, 0, 0.9036]], "relaxed_in": "r²SCAN", "starting_structure": "a calculated one, made by putting other elements into a structure from the Materials Project or the Crystallography Open Database and relaxing it with the learned potential PET-OMat"}, "values": {"filled_shells": {"Y 4d": {"electrons_per_atom": 2.2, "centre_eV": -2.91, "lower_mark_eV": -8.7, "upper_mark_eV": -0.5}, "Co 3d": {"electrons_per_atom": 8.0, "centre_eV": -1.99, "lower_mark_eV": -3.8, "upper_mark_eV": -0.7}, "Ge 4s": {"electrons_per_atom": 1.4, "centre_eV": -8.54, "lower_mark_eV": -11.1, "upper_mark_eV": -3.9}, "Ge 4p": {"electrons_per_atom": 2.7, "centre_eV": -3.19, "lower_mark_eV": -7.8, "upper_mark_eV": -0.9}}, "states_at_the_fermi_level_per_eV_per_atom": 0.32, "mean_states_per_eV_per_atom_in_ranges_from_the_fermi_level": {"−1.5 to 0 eV": 0.57, "−0.3 to 0 eV": 0.39, "0 to 0.3 eV": 0.34, "0 to 1.5 eV": 0.38}, "shares_at_the_fermi_level_percent": {"Ge 4p": 44, "Y 4d": 28, "Co 3d": 15, "Ge 4s": 9, "the rest": 4}, "states_at_the_fermi_level_per_eV_per_atom_of_its_element": {"Y 4d": 0.33, "Co 3d": 0.54, "Ge 4s": 0.044, "Ge 4p": 0.22}}, "ground_state": {"method": "r²SCAN", "program": "our DFT code", "energy_above_hull_meV_per_atom": 66, "magnetic_order": "none"}, "notes_on_the_results": {"notes": ["Within 1.5 eV of the Fermi level the density of states, per eV and atom and averaged over about 0.1 eV, is highest (0.78) at −1.05 eV. Within 1.5 eV of the Fermi level it is lowest (0.29) at +0.85 eV."]}, "run_times": {"this_property": ["Our DFT code, r²SCAN single point with density of states (11 atoms, 9×9×9 k-mesh, 16×16×16 k-mesh for the density of states): 1.7 min on 16 vCPUs (AMD EPYC)."]}}